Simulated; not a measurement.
{"formula": "FeB2", "space_group": "Pnma", "property": "dielectric response", "method": {"name": "r²SCAN perturbation theory, at 0 K", "program": "dft", "known_error": "In our tests against measurements, in r²SCAN, electronic permittivities over 5, in transition metals' compounds, were typically 16% too high (12 crystals), and static ones over 40 were from 6 to 130% too high, the largest worst (8, mostly measured at room temperature)."}, "notes": ["In our tests on crystals that have gaps under 1.5 eV and no Pb or Bi, the electronic permittivity was up to 40% off.", "The indices and the reflectance, at normal incidence, hold well below the gap and above the vibrations, and the polarisability is by Clausius and Mossotti's relation. A single permittivity is a mean over directions, and the single index and the reflectance follow from the mean electronic permittivity. The principal indices are listed lowest first, and the birefringence is their spread.", "Tensors have x along a and y in the plane of a and b, and a Born tensor is that of the atom at its site's listed position, with a row for each direction of the field.", "The listed frequencies are harmonic, at Γ and transverse, with each degenerate set given once. Stability away from Γ wasn't calculated.", "The remaining notes are on the crystal's structure and ground state.", "r²SCAN puts the magnetic metals Cr, Fe and Co too low in energy beside many of their compounds, so one that has been made can seem unstable, most of all where that element is among its competing phases.", "In an intermetallic compound, boride, carbide or silicide of a transition metal, the gap in r²SCAN can be too wide as well as too narrow."], "caution": "Some of these results are doubtful; see the notes after them.", "structure": {"cell": {"a": 4.788, "b": 4.775, "c": 3.714}, "sites": [["Fe", "4c", 0.0194, 0.25, 0.1248], ["B", "8d", 0.1615, 0.0687, 0.607]], "relaxed_in": "r²SCAN", "starting_structure": "a calculated one from the Materials Project"}, "values": {"static_permittivity": 51.3, "electronic_permittivity": 30.4, "ionic_permittivity": 20.9, "refractive_index": 5.51, "principal_refractive_indices": [5.227, 5.406, 5.879], "birefringence": 0.652, "reflectance_below_the_gap": 0.48, "electronic_polarisability_Å3_per_formula_unit": 4.6, "static_permittivity_tensor": [[50.2, 0, 0], [0, 46.3, 0], [0, 0, 57.4]], "electronic_permittivity_tensor": [[29.2, 0, 0], [0, 27.3, 0], [0, 0, 34.6]], "born_charges_e": [{"site": "Fe", "mean": -5.84, "tensor": [[-5.68, 0, 0.29], [0, -5.33, 0], [-0.85, 0, -6.51]]}, {"site": "B", "mean": 2.92, "tensor": [[2.84, -0.42, -0.26], [-0.19, 2.66, -0.57], [-0.55, -0.17, 3.26]]}], "infrared_active_frequencies_cm-1": [258, 317, 397, 436, 450, 455, 543, 554, 624, 852, 947], "permittivity_that_each_adds": [0.47, 2.57, 1.09, 2.99, 1.4, 1.46, 3.51, 4.79, 2.32, 0.32, 0.0], "other_optical_frequencies_cm-1": [247, 270, 316, 379, 380, 402, 414, 419, 434, 458, 490, 496, 537, 556, 563, 579, 640, 697, 706, 710, 883, 910], "highest_polar_longitudinal_frequency_cm-1": 947}, "ground_state": {"method": "r²SCAN", "program": "dft", "energy_above_hull_meV_per_atom": 40, "magnetic_order": "none"}, "notes_on_the_results": {"notes": ["The k-mesh may be coarse for the vibrations. It wasn't refined further, since a small error in their forces would change the static permittivity by under 4%.", "The least direct gap is only 0.78 eV in r²SCAN, whose gaps are usually too narrow, so the electronic permittivity and the figures that grow with it may be too large. In our tests r²SCAN's ε∞ was 7% above measurement in GaAs, but 29% in Cu₂O, whose band edge has d states.", "Of the 20.9 that the ions add to the mean permittivity, 4.79 comes from the vibration at 554 cm⁻¹ (kinetic energy 83% B and 17% Fe), 3.51 from that at 543 cm⁻¹ (79% B and 21% Fe) and 2.99 from that at 436 cm⁻¹ (63% B and 37% Fe). The lowest vibration that adds 0.1 or more is at 258 cm⁻¹ (69% Fe and 31% B), and adds 0.47. The polar vibrations' mean frequency, weighted by what each adds and taken over inverse squares, is 450 cm⁻¹.", "The lowest optical vibration's kinetic energy is 94% Fe, and the highest one's 99% B.", "The structure's symmetry forbids piezoelectricity."]}, "run_times": {"this_property": ["r²SCAN DFPT Γ-point phonons, permittivity and Born charges with their ground state (12 atoms, 432 k-points, further k-points of its own for the field's response): 48 s on 16 vCPUs (AMD EPYC)."]}}